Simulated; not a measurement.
{"formula": "MoSi2", "space_group": "I4/mmm", "property": "relaxed structure and ground state", "method": {"name": "optB86b-vdW", "program": "VASP 6.6.1", "in_general": "The crystal is relaxed with density functional theory in VASP, a plane-wave PAW code, using optB86b-vdW, a nonlocal van der Waals functional, with spin. DFT starts from a learned potential's guess (PET-MAD or PET-OMat) where that lies near the starting structure, and from the starting structure too where the guess goes far. A few collinear magnetic orders are tried wherever a moment survives, and the relaxation keeps the starting symmetry unless such an order lowers it. All this is at 0 K, for perfectly ordered crystals, without zero-point energy, spin–orbit coupling or a Hubbard U. VASP gives the energies, forces and stresses, and our own optimiser moves the atoms and the cell, with the stress corrected for the finite cutoff."}, "values": {"volume_Å3_per_atom": 13.53, "density_g_per_cm3": 6.22, "formation_energy_eV_per_atom": -0.473, "band_gap_eV": 0.0, "magnetic_order": "none"}, "structure": {"cell": {"a": 3.213, "c": 7.864}, "sites": [["Mo", "2a", 0, 0, 0], ["Si", "4e", 0, 0, 0.3354]], "relaxed_in": "optB86b-vdW", "starting_structure": "a measured one from the Crystallography Open Database", "before_relaxation": {"space_group": "I4/mmm", "cell": {"a": 3.2, "c": 7.861}, "sites": [["Mo", "2a", 0, 0, 0], ["Si", "4e", 0, 0, 0.333]]}}, "measured": ["Measured at an unlisted temperature: a = 3.200 Å and c = 7.861 Å (Zeitschrift für Physikalische Chemie (Leipzig) 128, 39, 1927; COD 1010282). Cells that old were often given in kX units, and so may be 0.2% too short. The relaxed volume is 0.8% larger. In the measured cell, the relaxed fractional coordinates put every atom within 0.02 Å of its measured place."], "notes_on_the_results": {"notes": ["Relaxed MoSi₂: space group I4/mmm, 3 atoms in the primitive cell, 13.53 Å³ per atom, 6.22 g/cm³", "Neighbours: Mo has 10 Si (8 at 2.61 and 2 at 2.64 Å) and 4 Mo at 3.21 Å. Si has 5 Si (1 at 2.59 and 4 at 2.64 Å) and 5 Mo (4 at 2.61 and 1 at 2.64 Å).", "Formation energy: −0.473 eV per atom, from bcc Mo (space group Im-3m) and Si (space group Fd-3m).", "Magnetism: no moments. No lower state came from starting with parallel spins.", "Band gap (optB86b-vdW): none, so it is a metal. Its electrons could fill whole bands, but these overlap the next by at least 0.91 eV. The density of states at the Fermi level, averaged over about 0.1 eV, is 0.08 per eV per atom."]}, "run_times": {"this_calculation": ["VASP, optB86b-vdW single point, 3 runs (3 atoms, light settings): from 14 s (576 k-points) to 21 s (576 k-points, spin-polarised) on 16 vCPUs (AMD EPYC), summing to 55 s.", "The learned potential PET-OMat, finite-difference Hessian to precondition DFT's relaxation, 2 runs (3 atoms): 9 to 14 s each on 4 vCPUs (Intel Xeon).", "VASP, optB86b-vdW relaxation, 2 runs (3 atoms, 3 steps): 54 s (512 k-points) and 1.7 min (3,087 k-points) on 16 vCPUs.", "VASP, optB86b-vdW single point with band energies (3 atoms, 1,125 k-points, bands at 284 k-points): 30 s on 16 vCPUs (AMD EPYC).", "Together these used 66 vCPU-minutes."]}}